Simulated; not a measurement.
{"formula": "GeO2", "space_group": "P4_2/mnm", "property": "the elastic constants, and the bulk, shear and Young's moduli", "method": {"name": "small strains, starting from the crystal as relaxed in r²SCAN", "program": "our DFT code", "run_in": "r²SCAN", "as_run": ["Our DFT code strained the relaxed crystal, in r²SCAN."], "in_general": "The cell is strained slightly along each independent direction, its atoms are relaxed, and the elastic constants are read from the stresses, in the ground state's own method and magnetic order. The moduli are Hill's means for a dense polycrystal at 0 K. They say how a perfect crystal gives at first, and nothing of when it yields or breaks. Our DFT code, VASP or ABINIT gives the forces and stresses, and our own scripts fit the constants to them. Outside our DFT code they also relax the atoms, and they correct VASP's stress for its cutoff."}, "notes": ["Our DFT code strained the relaxed crystal, in r²SCAN."], "values": {"bulk_modulus_in_GPa": 252, "shear_modulus_in_GPa": 149, "Young's_modulus_in_GPa": 373}, "structure": {"cell": {"a": 4.411, "c": 2.87}, "sites": [["Ge", "2a", 0, 0, 0], ["O", "4f", 0.306, 0.306, 0]], "relaxed_in": "r²SCAN", "starting_structure": "a measured one from the Crystallography Open Database"}, "notes_on_the_results": {"notes": ["Elastic constants in GPa (atoms relaxed under strains of about 1%, x along a and y in the plane of a and b): C₁₁ = 328, C₁₂ = 186, C₁₃ = 179, C₃₃ = 586, C₄₄ = 158, C₆₆ = 262.", "A polycrystal, by Hill's mean: bulk modulus 252 GPa, shear modulus 149 GPa, Young's modulus 373 GPa, Poisson's ratio 0.25."]}, "run_times": {"this_calculation": ["Our DFT code, r²SCAN relaxation in a fixed cell for the elastic constants, 4 runs (6 atoms, 320 k-points): from 12 s (3 steps) to 26 s (4 steps) on 4 vCPUs, summing to 69 s."]}}